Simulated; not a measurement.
{"formula": "Mg5Au6Sn", "space_group": "Cmmm", "property": "relaxed structure and formation energy", "method": {"name": "r²SCAN", "program": "dft", "known_error": "On alloys and other crystals with few anions or none in our tests, it missed measured formation enthalpies by 0.05 eV per atom and volumes by 1.5% on average. Its competing phases and elements may have used any of our builds. Put on one zero, their energies agreed within 0.13 meV per atom in nine of ten, but about one magnetic run in fifty ended in another state."}, "notes": ["A learned potential took the relaxation's first steps, and DFT finished it. No distortion of lower symmetry was looked for, except any that an order of spins or orbitals brings, so the crystal may be unstable against one.", "The values with spin–orbit coupling rest on a further run, with no atom moved. All the others leave it out.", "The hull is built from a list of measured and predicted phases of these elements, in the same method. Most of those were relaxed by a learned potential and then loosely by DFT, which in a few left the potential's cell as it was.", "In our tests the cohesive energies of 22 transition metals missed by 0.4 eV per atom on average, and a compound carries its elements' errors in proportion.", "The states at the Fermi level are averaged over about 0.1 eV.", "A label such as Mg1 counts that element's sites, in the structure's order.", "The formation energy is relative to hcp Mg, fcc Au and grey Sn.", "Our list of phases has no other structure of this formula, so none was compared.", "r²SCAN puts grey tin, the reference for Sn, about 0.1 eV per atom too far below white tin, the metal (against the real difference in Mehl et al., arXiv:2010.07168). So a metal's formation energy can be about 0.1 eV too high for each Sn atom, as our fit to measured intermetallics also finds, with a wide scatter. That changes its energy above the hull only where elemental Sn is a competing phase."], "values": {"formation_energy_eV_per_atom": -0.508, "energy_above_hull_meV_per_atom": 36, "cohesive_energy_eV_per_atom": 3.2, "band_gap_eV": 0.0, "states_at_fermi_level_per_eV_per_atom": 0.27, "unenhanced_sommerfeld_coefficient_mJ_per_K2_per_mol_of_atoms": 0.63, "density_g_per_cm3": 10.88, "volume_Å3_per_atom": 18.09, "magnetic_order": "none", "formation_energy_with_spin_orbit_eV_per_atom": -0.511, "band_gap_with_spin_orbit_eV": 0.0, "states_at_fermi_level_with_spin_orbit_per_eV_per_atom": 0.27, "dimensions_of_bonding": 3, "is_polar": false, "nearest_neighbours_Å": {"Mg–Au": 2.77, "Au–Sn": 2.93}, "neighbours": {"Mg1": "8 Au (4 at 2.79 and 4 at 2.94 Å), 4 Mg at 3.29 Å and 2 Sn at 3.35 Å", "Mg2": "8 Au (2 at 2.77, 2 at 2.81 and 4 at 2.84 Å) and 6 Mg (2 at 3.27, 2 at 3.29 and 2 at 3.35 Å)", "Mg3": "8 Au (2 at 2.83, 4 at 2.88 and 2 at 2.93 Å), 2 Sn at 3.27 Å and 4 Mg (2 at 3.32 and 2 at 3.35 Å)", "Au1": "6 Mg (2 at 2.79, 2 at 2.81 and 2 at 2.93 Å), 2 Sn at 2.93 Å and 5 Au (1 at 3.10 and 4 at 3.36 Å)", "Au2": "7 Mg at 2.77 to 2.94 Å, 1 Sn at 2.97 Å and 6 Au at 3.15 to 3.41 Å", "Sn": "8 Au (4 at 2.93 and 4 at 2.97 Å) and 6 Mg (4 at 3.27 and 2 at 3.35 Å)"}, "lowest_mixture_of_other_formulas": [{"formula": "Mg2Au3", "space_group": "I4/mmm", "share_of_atoms": 0.417, "formation_energy_eV_per_atom": -0.533, "structure_is_from": "Alexandria"}, {"formula": "MgAu", "space_group": "Pm-3m", "share_of_atoms": 0.333, "formation_energy_eV_per_atom": -0.61, "structure_is_from": "the Materials Project"}, {"formula": "MgAuSn", "space_group": "F-43m", "share_of_atoms": 0.25, "formation_energy_eV_per_atom": -0.473, "structure_is_from": "the Materials Project"}], "energy_above_that_mixture_meV_per_atom": 36}, "structure": {"cell": {"a": 4.627, "b": 13.988, "c": 6.708}, "sites": [["Mg", "2a", 0, 0, 0], ["Mg", "4i", 0, 0.3328, 0], ["Mg", "4j", 0, 0.3349, 0.5], ["Au", "4l", 0, 0.5, 0.2314], ["Au", "8n", 0, 0.1736, 0.2462], ["Sn", "2d", 0, 0, 0.5]], "relaxed_in": "r²SCAN", "before_relaxation": {"source": "a calculated one from the Alexandria database", "space_group": "Cmmm", "cell": {"a": 4.743, "b": 14.256, "c": 6.627}, "sites": [["Mg", "2a", 0, 0, 0], ["Mg", "4i", 0, 0.3327, 0], ["Mg", "4j", 0, 0.3341, 0.5], ["Au", "4l", 0, 0.5, 0.2332], ["Au", "8n", 0, 0.173, 0.2466], ["Sn", "2d", 0, 0, 0.5]]}}, "notes_on_the_results": {"notes": ["The relaxed crystal is itself among the listed phases, one from Alexandria.", "No lower state came from starting with parallel spins."]}, "run_times": {"relaxation_and_ground_state": ["The learned potential PET-MAD, first guess at the structure, which DFT may not use (12 atoms): 13 s on 4 vCPUs (AMD EPYC).", "r²SCAN single point, 4 runs (12 atoms): from 17 s (144 k-points, light settings) to 45 s (144 k-points, spin-polarised, light settings) on 4 vCPUs (Intel Xeon), summing to 2.0 min.", "r²SCAN single point (12 atoms, 432 k-points): 19 s on 16 vCPUs (Intel Xeon).", "r²SCAN relaxation, 2 runs (12 atoms): 9 s (432 k-points, 4 steps) and 27 s (200 k-points, 5 steps) on 16 vCPUs.", "r²SCAN single point with band energies (12 atoms, 192 k-points, bands at 188 k-points): 35 s on 16 vCPUs (Intel Xeon).", "r²SCAN single point with density of states (12 atoms, 135 k-points, 1,080-point k-mesh for the density of states): 12 s on 16 vCPUs (Intel Xeon).", "r²SCAN+SOC single point with density of states (12 atoms, 135 k-points, 1,080-point k-mesh for the density of states): 1.9 min on 16 vCPUs (Intel Xeon).", "Together these used 66 vCPU-minutes."]}}